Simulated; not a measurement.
{"material": "monolayer WSe₂ on Os(10-10)", "family": "contacts to monolayer semiconductors", "design": {"channel": "WSe2", "contact": "Os", "face": "(10-10)"}, "system": "monolayer WSe₂ on Os(10-10)", "channel": "WSe₂", "contact": "Os", "contact_structure": "hcp", "contact_face": "(10-10)", "method": "One unstrained sheet on a slab of the contact, relaxed in r²SCAN+rVV10 by our DFT code, with 0.1 eV of Gaussian smearing, from a structure that the learned potential PET-MAD had chosen and relaxed. The free sheet's HSE06 band edges, with spin–orbit shifts from r²SCAN in VASP, are placed by the electrostatic potential at the sheet's innermost atoms. The values are the cells' weighted mean.", "check_against_measurements": {"summary": "Against published spectra of 18 monolayers on clean conductors (such as those of Bruix et al.), hole barriers were 0.20 eV off (root mean square, and 0.64 at worst), and the change from one channel to another 0.13 eV off, while three monolayer transistors' electron barriers (Xing et al. and Liu et al.) were 0.16 to 0.63 eV under the calculated ones. The change from one contact to another is much less sure: in those spectra it was 0.23 eV off, no better than predicting no change (0.20), and in devices, mostly of thicker flakes that were calculated as one sheet, it was 0.34 eV off against 0.42, a gain that rests on one laboratory's series, with only 5 of 14 large calculated changes measured at half their size or more. One more measured contact gave no result, as its relaxation didn't settle. A later comparison, with one spectrum each of MoSSe, WSSe, PtTe₂, phosphorene, arsenene and PbI₂ (such as that of Sakano et al.), was worse: their hole barriers were 0.38 eV off (0.73 for phosphorene), and a change of channel 0.41 eV, against 0.73 for predicting none. Beyond those, only the dichalcogenides of Mo and W, PtSe₂, InSe and GaSe were compared. The other properties, the metallic compounds and most of the other contacts weren't.", "properties": {"electron barrier": {"bar": "missed, with an error of 0.23 eV in a change of contact in spectra, against 0.20 for predicting no change, though it met the bar in devices and, over all the spectra, for a change of channel", "least_change_taken_as_resolved": "0.45 eV"}, "hole barrier": {"bar": "missed, with an error of 0.23 eV in a change of contact in spectra, against 0.20 for predicting no change, though it met the bar in devices and, over all the spectra, for a change of channel", "least_change_taken_as_resolved": "0.45 eV"}}, "failed": {"a barrier's change between two contacts, against spectra": "an error in a change of 0.23 eV, against a bar of 0.40 and 0.20 for predicting no change, though it beat that against devices"}}, "limits": "This is an ideal, clean and static contact to an undoped sheet, unlike a metal that is evaporated straight onto one. The free sheet's edges are moved rigidly, which leaves out the contact's screening of the gap and the mixing of their states. Barriers read from transistors can be far lower. Only pure Fe, Co and Ni have spin, and no charge density wave is looked for. The sheet can shift one thin slab's work function by up to about 0.3 eV.", "caution": "Some of these results are doubtful; see the notes after them.", "definitions": "The electron barrier is the sheet's conduction edge less the Fermi level, and the hole barrier the Fermi level less its valence edge. The spacing is between the two facing planes of atoms. The work of separation parts the two without letting either relax.", "free_sheet": {"structure": "2H", "lattice_A": [3.299, 3.299], "ionisation_energy_eV": 5.229, "electron_affinity_eV": 3.48}, "values": {"electron_barrier_eV": 0.858, "hole_barrier_eV": 0.891, "work_function_of_slab_underside_eV": 5.173, "vacuum_level_change_on_adding_sheet_eV": -0.866, "rigid_work_of_separation_J_per_m2": 1.257, "spacing_between_outer_planes_A": 2.403}, "cells": [{"contact_thickness": "8 planes", "contact_strains": [0.0321, -0.03], "area_A2": 94.24, "weight": 0.5, "values": {"electron_barrier_eV": 0.849, "hole_barrier_eV": 0.9, "work_function_of_slab_underside_eV": 5.185, "vacuum_level_change_on_adding_sheet_eV": -0.887, "rigid_work_of_separation_J_per_m2": 1.27, "spacing_between_outer_planes_A": 2.415}, "largest_force_eV_per_A": 0.039, "structure_from_learned_potential": {"cell_A": [[-1.649, 8.57, 0.0], [-9.896, -5.714, 0.0], [0.0, 0.0, 27.622]], "symbols": ["W", "Se", "Se", "W", "Se", "Se", "W", "Se", "Se", "W", "Se", "Se", "W", "Se", "Se", "W", "Se", "Se", "W", "Se", "Se", "W", "Se", "Se", "W", "Se", "Se", "W", "Se", "Se", "Os", "Os", "Os", "Os", "Os", "Os", "Os", "Os", "Os", "Os", "Os", "Os", "Os", "Os", "Os", "Os", "Os", "Os", "Os", "Os", "Os", "Os", "Os", "Os", "Os", "Os", "Os", "Os", "Os", "Os", "Os", "Os", "Os", "Os", "Os", "Os", "Os", "Os", "Os", "Os", "Os", "Os", "Os", "Os", "Os", "Os", "Os", "Os", "Os", "Os", "Os", "Os", "Os", "Os", "Os", "Os", "Os", "Os", "Os", "Os", "Os", "Os", "Os", "Os"], "positions_A": [[-19.095, -1.329, 18.84], [-19.072, 0.538, 20.561], [-19.099, 0.625, 17.211], [-20.722, 1.531, 18.924], [-20.702, 3.439, 20.587], [-20.735, 3.426, 17.265], [-15.767, -1.352, 18.887], [-15.787, 0.534, 20.586], [-15.766, 0.548, 17.268], [-17.427, 1.505, 18.903], [-17.41, 3.425, 20.548], [-17.4, 3.376, 17.203], [-19.064, 4.362, 18.87], [-19.097, 6.276, 20.519], [-19.069, 6.253, 17.171], [-14.128, 1.494, 18.933], [-14.13, 3.434, 20.551], [-14.139, 3.35, 17.197], [-15.766, 4.363, 18.852], [-15.778, 6.25, 20.556], [-15.71, 6.308, 17.206], [-10.837, 1.509, 18.925], [-10.838, 3.451, 20.532], [-10.89, 3.371, 17.191], [-12.499, 4.381, 18.856], [-12.465, 6.256, 20.58], [-12.46, 6.345, 17.219], [-14.105, 7.236, 18.934], [-14.122, 9.132, 20.622], [-14.126, 9.123, 17.293], [-0.827, 4.234, 14.73], [0.031, 0.009, 14.696], [-3.544, 3.924, 14.701], [-2.686, -0.289, 14.722], [-6.208, 3.577, 14.643], [-5.378, -0.66, 14.689], [-8.85, 3.204, 14.639], [-8.012, -1.129, 14.703], [-8.963, -3.397, 13.952], [-9.802, 0.866, 13.973], [-1.752, 1.969, 13.95], [-2.578, 6.251, 13.977], [-4.44, 1.618, 13.947], [-5.247, 5.92, 13.972], [-7.133, 1.234, 13.954], [-6.269, -3.022, 13.958], [-9.381, -1.25, 12.422], [-10.206, 3.035, 12.422], [-2.165, 4.107, 12.422], [-1.34, -0.179, 12.422], [-4.845, 3.75, 12.422], [-4.02, -0.536, 12.422], [-7.525, 3.392, 12.422], [-6.701, -0.893, 12.422], [-7.628, -3.214, 11.637], [-8.453, 1.071, 11.637], [-10.309, -3.571, 11.637], [-11.133, 0.714, 11.637], [-3.093, 1.786, 11.637], [-3.917, 6.071, 11.637], [-5.773, 1.428, 11.637], [-6.598, 5.714, 11.637], [-8.041, -1.071, 10.012], [-8.865, 3.214, 10.012], [-0.825, 4.285, 10.012], [0.0, 0.0, 10.012], [-3.505, 3.928, 10.012], [-2.68, -0.357, 10.012], [-6.185, 3.571, 10.012], [-5.36, -0.714, 10.012], [-6.288, -3.035, 9.225], [-7.113, 1.25, 9.225], [-8.968, -3.392, 9.225], [-9.793, 0.893, 9.225], [-1.752, 1.964, 9.225], [-2.577, 6.249, 9.225], [-4.433, 1.607, 9.225], [-5.257, 5.892, 9.225], [-6.701, -0.893, 7.67], [-7.525, 3.392, 7.67], [-9.381, -1.25, 7.67], [-10.206, 3.035, 7.67], [-2.165, 4.107, 7.67], [-1.34, -0.179, 7.67], [-4.845, 3.75, 7.67], [-4.02, -0.536, 7.67], [-6.598, 5.714, 7.0], [-5.773, 1.428, 7.0], [-7.628, -3.214, 7.0], [-8.453, 1.071, 7.0], [-10.309, -3.571, 7.0], [-11.133, 0.714, 7.0], [-3.093, 1.786, 7.0], [-3.917, 6.071, 7.0]]}, "structure_after_dft": {"cell_A": [[-1.649, 8.57, 0.0], [-9.896, -5.714, 0.0], [0.0, 0.0, 27.622]], "symbols": ["W", "Se", "Se", "W", "Se", "Se", "W", "Se", "Se", "W", "Se", "Se", "W", "Se", "Se", "W", "Se", "Se", "W", "Se", "Se", "W", "Se", "Se", "W", "Se", "Se", "W", "Se", "Se", "Os", "Os", "Os", "Os", "Os", "Os", "Os", "Os", "Os", "Os", "Os", "Os", "Os", "Os", "Os", "Os", "Os", "Os", "Os", "Os", "Os", "Os", "Os", "Os", "Os", "Os", "Os", "Os", "Os", "Os", "Os", "Os", "Os", "Os", "Os", "Os", "Os", "Os", "Os", "Os", "Os", "Os", "Os", "Os", "Os", "Os", "Os", "Os", "Os", "Os", "Os", "Os", "Os", "Os", "Os", "Os", "Os", "Os", "Os", "Os", "Os", "Os", "Os", "Os"], "positions_A": [[-19.114, -1.345, 18.729], [-19.08, 0.499, 20.474], [-19.13, 0.638, 17.132], [-20.736, 1.528, 18.874], [-20.697, 3.43, 20.517], [-20.756, 3.376, 17.146], [-15.779, -1.359, 18.782], [-15.794, 0.486, 20.514], [-15.757, 0.53, 17.149], [-17.419, 1.451, 18.832], [-17.426, 3.389, 20.443], [-17.384, 3.31, 17.11], [-19.084, 4.312, 18.762], [-19.112, 6.246, 20.383], [-19.093, 6.205, 17.023], [-14.135, 1.443, 18.868], [-14.143, 3.399, 20.466], [-14.134, 3.303, 17.146], [-15.772, 4.329, 18.773], [-15.812, 6.228, 20.46], [-15.697, 6.294, 17.132], [-10.84, 1.468, 18.856], [-10.832, 3.426, 20.436], [-10.918, 3.333, 17.118], [-12.506, 4.36, 18.793], [-12.478, 6.235, 20.516], [-12.477, 6.351, 17.169], [-14.114, 7.233, 18.885], [-14.125, 9.119, 20.565], [-14.127, 9.091, 17.202], [-0.832, 4.222, 14.747], [0.032, 0.036, 14.71], [-3.546, 3.896, 14.716], [-2.672, -0.279, 14.735], [-6.217, 3.572, 14.658], [-5.374, -0.633, 14.753], [-8.839, 3.21, 14.662], [-8.006, -1.148, 14.758], [-8.959, -3.391, 13.981], [-9.803, 0.871, 14.044], [-1.755, 1.97, 13.976], [-2.577, 6.252, 14.072], [-4.444, 1.608, 13.976], [-5.247, 5.92, 14.048], [-7.14, 1.219, 13.994], [-6.261, -3.008, 13.998], [-9.381, -1.25, 12.462], [-10.206, 3.035, 12.462], [-2.165, 4.107, 12.462], [-1.34, -0.179, 12.462], [-4.845, 3.75, 12.462], [-4.02, -0.536, 12.462], [-7.525, 3.392, 12.462], [-6.701, -0.893, 12.462], [-7.628, -3.214, 11.686], [-8.453, 1.071, 11.686], [-10.309, -3.571, 11.686], [-11.133, 0.714, 11.686], [-3.093, 1.786, 11.686], [-3.917, 6.071, 11.686], [-5.773, 1.428, 11.686], [-6.598, 5.714, 11.686], [-8.041, -1.071, 10.052], [-8.865, 3.214, 10.052], [-0.825, 4.285, 10.052], [0.0, 0.0, 10.052], [-3.505, 3.928, 10.052], [-2.68, -0.357, 10.052], [-6.185, 3.571, 10.052], [-5.36, -0.714, 10.052], [-6.288, -3.035, 9.271], [-7.113, 1.25, 9.271], [-8.968, -3.392, 9.271], [-9.793, 0.893, 9.271], [-1.752, 1.964, 9.271], [-2.577, 6.249, 9.271], [-4.433, 1.607, 9.271], [-5.257, 5.892, 9.271], [-6.701, -0.893, 7.705], [-7.525, 3.392, 7.705], [-9.381, -1.25, 7.705], [-10.206, 3.035, 7.705], [-2.165, 4.107, 7.705], [-1.34, -0.179, 7.705], [-4.845, 3.75, 7.705], [-4.02, -0.536, 7.705], [-6.598, 5.714, 7.042], [-5.773, 1.428, 7.042], [-7.628, -3.214, 7.042], [-8.453, 1.071, 7.042], [-10.309, -3.571, 7.042], [-11.133, 0.714, 7.042], [-3.093, 1.786, 7.042], [-3.917, 6.071, 7.042]]}}, {"contact_thickness": "10 planes", "contact_strains": [0.0321, -0.03], "area_A2": 94.24, "weight": 0.5, "values": {"electron_barrier_eV": 0.868, "hole_barrier_eV": 0.882, "work_function_of_slab_underside_eV": 5.16, "vacuum_level_change_on_adding_sheet_eV": -0.846, "rigid_work_of_separation_J_per_m2": 1.244, "spacing_between_outer_planes_A": 2.39}, "largest_force_eV_per_A": 0.018, "structure_from_learned_potential": {"cell_A": [[-1.649, 8.57, 0.0], [-9.896, -5.714, 0.0], [0.0, 0.0, 30.0]], "symbols": ["W", "Se", "Se", "W", "Se", "Se", "W", "Se", "Se", "W", "Se", "Se", "W", "Se", "Se", "W", "Se", "Se", "W", "Se", "Se", "W", "Se", "Se", "W", "Se", "Se", "W", "Se", "Se", "Os", "Os", "Os", "Os", "Os", "Os", "Os", "Os", "Os", "Os", "Os", "Os", "Os", "Os", "Os", "Os", "Os", "Os", "Os", "Os", "Os", "Os", "Os", "Os", "Os", "Os", "Os", "Os", "Os", "Os", "Os", "Os", "Os", "Os", "Os", "Os", "Os", "Os", "Os", "Os", "Os", "Os", "Os", "Os", "Os", "Os", "Os", "Os", "Os", "Os", "Os", "Os", "Os", "Os", "Os", "Os", "Os", "Os", "Os", "Os", "Os", "Os", "Os", "Os", "Os", "Os", "Os", "Os", "Os", "Os", "Os", "Os", "Os", "Os", "Os", "Os", "Os", "Os", "Os", "Os"], "positions_A": [[-18.664, -3.506, 21.311], [-18.667, -1.565, 22.929], [-18.676, -1.649, 19.576], [-20.303, -0.637, 21.231], [-20.315, 1.251, 22.935], [-20.247, 1.309, 19.585], [-15.374, -3.49, 21.303], [-15.375, -1.549, 22.911], [-15.427, -1.628, 19.57], [-17.036, -0.618, 21.234], [-17.002, 1.257, 22.958], [-16.996, 1.346, 19.598], [-18.642, 2.237, 21.312], [-18.659, 4.133, 23.0], [-18.662, 4.124, 19.671], [-13.736, -0.615, 21.218], [-13.713, 1.252, 22.939], [-13.74, 1.339, 19.589], [-15.362, 2.245, 21.302], [-15.343, 4.153, 22.966], [-15.376, 4.14, 19.643], [-10.408, -0.638, 21.266], [-10.428, 1.248, 22.964], [-10.407, 1.262, 19.645], [-12.068, 2.219, 21.281], [-12.051, 4.139, 22.927], [-12.041, 4.09, 19.581], [-13.704, 5.076, 21.25], [-13.737, 6.99, 22.898], [-13.71, 6.967, 19.55], [-0.848, 4.292, 17.022], [-0.017, 0.054, 17.069], [-3.489, 3.918, 17.018], [-2.652, -0.414, 17.083], [-6.154, 3.58, 17.075], [-5.364, -0.765, 17.109], [-8.871, 3.283, 17.101], [-8.08, -1.075, 17.08], [-8.976, -3.382, 16.325], [-9.783, 0.92, 16.35], [-1.772, 1.948, 16.332], [-2.557, 6.263, 16.336], [-4.442, 1.58, 16.351], [-5.252, 5.888, 16.329], [-7.114, 1.251, 16.355], [-6.288, -3.03, 16.327], [-9.381, -1.25, 14.803], [-10.206, 3.035, 14.803], [-2.165, 4.107, 14.803], [-1.34, -0.179, 14.803], [-4.845, 3.75, 14.803], [-4.02, -0.536, 14.803], [-7.525, 3.392, 14.803], [-6.701, -0.893, 14.803], [-7.628, -3.214, 14.008], [-8.453, 1.071, 14.008], [-10.309, -3.571, 14.008], [-11.133, 0.714, 14.008], [-3.093, 1.786, 14.008], [-3.917, 6.071, 14.008], [-5.773, 1.428, 14.008], [-6.598, 5.714, 14.008], [-8.041, -1.071, 12.405], [-8.865, 3.214, 12.405], [-0.825, 4.285, 12.405], [0.0, 0.0, 12.405], [-3.505, 3.928, 12.405], [-2.68, -0.357, 12.405], [-6.185, 3.571, 12.405], [-5.36, -0.714, 12.405], [-6.288, -3.035, 11.619], [-7.113, 1.25, 11.619], [-8.968, -3.392, 11.619], [-9.793, 0.893, 11.619], [-1.752, 1.964, 11.619], [-2.577, 6.249, 11.619], [-4.433, 1.607, 11.619], [-5.257, 5.892, 11.619], [-6.701, -0.893, 10.021], [-7.525, 3.392, 10.021], [-9.381, -1.25, 10.021], [-10.206, 3.035, 10.021], [-2.165, 4.107, 10.021], [-1.34, -0.179, 10.021], [-4.845, 3.75, 10.021], [-4.02, -0.536, 10.021], [-6.598, 5.714, 9.226], [-5.773, 1.428, 9.226], [-7.628, -3.214, 9.226], [-8.453, 1.071, 9.226], [-10.309, -3.571, 9.226], [-11.133, 0.714, 9.226], [-3.093, 1.786, 9.226], [-3.917, 6.071, 9.226], [-5.36, -0.714, 7.67], [-6.185, 3.571, 7.67], [-8.041, -1.071, 7.67], [-8.865, 3.214, 7.67], [-0.825, 4.285, 7.67], [0.0, 0.0, 7.67], [-3.505, 3.928, 7.67], [-2.68, -0.357, 7.67], [-5.257, 5.892, 7.0], [-4.433, 1.607, 7.0], [-6.288, -3.035, 7.0], [-7.113, 1.25, 7.0], [-8.968, -3.392, 7.0], [-9.793, 0.893, 7.0], [-1.752, 1.964, 7.0], [-2.577, 6.249, 7.0]]}, "structure_after_dft": {"cell_A": [[-1.649, 8.57, 0.0], [-9.896, -5.714, 0.0], [0.0, 0.0, 30.0]], "symbols": ["W", "Se", "Se", "W", "Se", "Se", "W", "Se", "Se", "W", "Se", "Se", "W", "Se", "Se", "W", "Se", "Se", "W", "Se", "Se", "W", "Se", "Se", "W", "Se", "Se", "W", "Se", "Se", "Os", "Os", "Os", "Os", "Os", "Os", "Os", "Os", "Os", "Os", "Os", "Os", "Os", "Os", "Os", "Os", "Os", "Os", "Os", "Os", "Os", "Os", "Os", "Os", "Os", "Os", "Os", "Os", "Os", "Os", "Os", "Os", "Os", "Os", "Os", "Os", "Os", "Os", "Os", "Os", "Os", "Os", "Os", "Os", "Os", "Os", "Os", "Os", "Os", "Os", "Os", "Os", "Os", "Os", "Os", "Os", "Os", "Os", "Os", "Os", "Os", "Os", "Os", "Os", "Os", "Os", "Os", "Os", "Os", "Os", "Os", "Os", "Os", "Os", "Os", "Os", "Os", "Os", "Os", "Os"], "positions_A": [[-18.676, -3.555, 21.218], [-18.683, -1.602, 22.823], [-18.673, -1.689, 19.504], [-20.309, -0.666, 21.131], [-20.354, 1.233, 22.816], [-20.233, 1.296, 19.486], [-15.378, -3.533, 21.204], [-15.369, -1.576, 22.788], [-15.462, -1.664, 19.471], [-17.046, -0.638, 21.151], [-17.014, 1.238, 22.872], [-17.018, 1.351, 19.526], [-18.653, 2.234, 21.241], [-18.664, 4.123, 22.916], [-18.666, 4.09, 19.553], [-13.758, -0.631, 21.078], [-13.72, 1.214, 22.822], [-13.773, 1.351, 19.482], [-15.378, 2.243, 21.224], [-15.34, 4.144, 22.868], [-15.396, 4.088, 19.49], [-10.422, -0.644, 21.131], [-10.439, 1.202, 22.862], [-10.398, 1.246, 19.495], [-12.06, 2.168, 21.178], [-12.072, 4.104, 22.793], [-12.023, 4.035, 19.463], [-13.729, 5.027, 21.112], [-13.756, 6.961, 22.731], [-13.738, 6.919, 19.368], [-0.855, 4.278, 17.03], [-0.005, 0.061, 17.137], [-3.477, 3.926, 17.036], [-2.648, -0.425, 17.143], [-6.152, 3.604, 17.082], [-5.373, -0.772, 17.122], [-8.855, 3.29, 17.105], [-8.088, -1.097, 17.09], [-8.975, -3.393, 16.342], [-9.787, 0.92, 16.415], [-1.772, 1.926, 16.362], [-2.557, 6.279, 16.363], [-4.44, 1.586, 16.408], [-5.252, 5.896, 16.344], [-7.113, 1.25, 16.436], [-6.289, -3.027, 16.34], [-9.381, -1.25, 14.827], [-10.206, 3.035, 14.827], [-2.165, 4.107, 14.827], [-1.34, -0.179, 14.827], [-4.845, 3.75, 14.827], [-4.02, -0.536, 14.827], [-7.525, 3.392, 14.827], [-6.701, -0.893, 14.827], [-7.628, -3.214, 14.051], [-8.453, 1.071, 14.051], [-10.309, -3.571, 14.051], [-11.133, 0.714, 14.051], [-3.093, 1.786, 14.051], [-3.917, 6.071, 14.051], [-5.773, 1.428, 14.051], [-6.598, 5.714, 14.051], [-8.041, -1.071, 12.449], [-8.865, 3.214, 12.449], [-0.825, 4.285, 12.449], [0.0, 0.0, 12.449], [-3.505, 3.928, 12.449], [-2.68, -0.357, 12.449], [-6.185, 3.571, 12.449], [-5.36, -0.714, 12.449], [-6.288, -3.035, 11.662], [-7.113, 1.25, 11.662], [-8.968, -3.392, 11.662], [-9.793, 0.893, 11.662], [-1.752, 1.964, 11.662], [-2.577, 6.249, 11.662], [-4.433, 1.607, 11.662], [-5.257, 5.892, 11.662], [-6.701, -0.893, 10.078], [-7.525, 3.392, 10.078], [-9.381, -1.25, 10.078], [-10.206, 3.035, 10.078], [-2.165, 4.107, 10.078], [-1.34, -0.179, 10.078], [-4.845, 3.75, 10.078], [-4.02, -0.536, 10.078], [-6.598, 5.714, 9.289], [-5.773, 1.428, 9.289], [-7.628, -3.214, 9.289], [-8.453, 1.071, 9.289], [-10.309, -3.571, 9.289], [-11.133, 0.714, 9.289], [-3.093, 1.786, 9.289], [-3.917, 6.071, 9.289], [-5.36, -0.714, 7.718], [-6.185, 3.571, 7.718], [-8.041, -1.071, 7.718], [-8.865, 3.214, 7.718], [-0.825, 4.285, 7.718], [0.0, 0.0, 7.718], [-3.505, 3.928, 7.718], [-2.68, -0.357, 7.718], [-5.257, 5.892, 7.052], [-4.433, 1.607, 7.052], [-6.288, -3.035, 7.052], [-7.113, 1.25, 7.052], [-8.968, -3.392, 7.052], [-9.793, 0.893, 7.052], [-1.752, 1.964, 7.052], [-2.577, 6.249, 7.052]]}}], "notes_on_the_results": {"notes": ["the sheet is chemically bound, by over 1 J/m², so mixed states may lie in its gap, and the barriers only say where the free sheet's edges would lie"]}, "run_times": ["starting structure from the learned potential PET-MAD, 2 runs (94 to 110 atoms): 53 to 68 s each on 16 vCPUs (AMD EPYC, Intel Xeon).", "r²SCAN+rVV10 relaxation in our DFT code (94 atoms): 1,117 s on 16 vCPUs (Intel Xeon).", "r²SCAN+rVV10 single point in our DFT code, 2 runs (94 to 110 atoms): 157 to 191 s each on 60 vCPUs (AMD EPYC).", "r²SCAN+rVV10 single points on the whole and its two parts in our DFT code (94 atoms): 171 s on 16 vCPUs (AMD EPYC).", "r²SCAN+rVV10 relaxation in our DFT code (110 atoms): 446 s on 60 vCPUs (AMD EPYC).", "r²SCAN+rVV10 single points on the whole and its two parts in our DFT code (110 atoms): 130 s on 60 vCPUs (AMD EPYC)."]}